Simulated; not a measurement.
{"film": "borosilicate glass with four B to 15 Si", "guest": "Mo", "charge": "+1", "method": "Plane-wave PAW DFT in our DFT code, at Γ, in fixed periodic cells with one added atom of the guest. Many starts were proposed by a learned potential, and r²SCAN found every structure here, with a cutoff of 330 eV, coarse grids and a held total spin. Energies are single points at those structures, with a free spin and the program's search for lower electronic states, in r²SCAN, r²SCAN+rVV10 and PBEsol at 570 eV, and in HSE06 and DD-PBE0 at 510 eV. (The cutoffs are smooth, and the program's warnings quote their upper ends, 10% higher.) Another method may prefer another site, spin or path than r²SCAN's. DD-PBE0 is PBE0 with 1/ε∞ of exact exchange, here 0.47. A full shell with a wide gap was tested for a magnetic state only in r²SCAN. There is no spin–orbit coupling, and no thermal or zero-point term. A cell's highest filled and lowest empty Kohn–Sham levels are given where they lie at the guest, shifted for its images, which can put them outside the gap.", "cells": "The film is modelled by 5 periodic cells, with no surface, which were chosen from 12 for a low energy and a wide gap. Each was built from chosen groups, with no dangling bond, by Wooten, Winer and Weaire's bond switching on our own rough springs, at a chosen 2.12 g/cm³, so its chemistry is assumed, and a deposited film has more defects. The learned potential PET-MAD-S 1.6 then relaxed each, with or without a brief anneal, and kept whichever of 40 or more local disturbances lowered it, and r²SCAN+rVV10 relaxed it to zero stress. This record uses 2 of them.", "check_against_measurements": "This film and charge haven't been checked. In the method's main check, which it missed, singly charged ions' barriers in SiO₂ and As₂Se₃ were about a quarter too low. Six looser comparisons were from 56% too low to 31% too high, and four disputed or doubtful measurements were missed by factors of 2 to 9.", "known_errors": "Cells' barriers scatter by a median 21% of their mean. A missed chain leaves a barrier too high, and a missed site too low. Searched twice as hard from another seed, 11 barriers under 2.8 eV moved by a mean of 7% (37% at worst). Higher ones are usually too high: 11 moved by a mean of 12% (39% at worst), mostly downwards. The RPA, at r²SCAN's structures, differed from 113 full shells' barriers by a mean of 4%, and VASP's r²SCAN from 14 barriers by 1%. In cells four times as large, 9 barriers at charge +1 moved by a mean of 1.4%, and 3 other saddles weren't found again. Real films have rarer and deeper traps, and other defects, than a few small cells do.", "film_alone": {"atoms_in_a_cell": {"Si": 30, "B": 8, "O": 72}, "density_g_per_cm3": 2.11, "r²SCAN_permittivity_at_Γ_as_a_median_of_three_cells": {"static": 3.62, "optical": 2.11}, "gap_at_Γ_eV": {"r²SCAN": 6.36, "r²SCAN+rVV10": 6.22, "PBEsol": 5.68, "HSE06": 7.48, "DD-PBE0": 10.54}}, "definitions": "A cell's barrier is the highest top on the lowest chain of hops found that takes the guest from its lowest site to a site at least 10 Å away, and counts from the lowest site. The search, in r²SCAN, pulled the guest from the low sites in many directions, ran elastic bands between some of them, converged the saddles that mattered, and relaxed to both sides of each. The other methods were run only at the first site and r²SCAN's one or two highest tops, so they can miss their own highest. It's that atom's own barrier, with no field and no other defect. The charge is the whole cell's, and the barrier has no correction for its images. The film's strain energy is that of its atoms as they stand, with the guest taken away, over the untouched film. Its lasting change compares the last site with the first, each emptied and relaxed. Two of the film's atoms count as bonded up to 0.33 Å over their covalent radii's sum, unless both are Si, Ge, B or P and they share two or more N, O or C neighbours. A bond is listed as broken or made only if their distance also changes by over 0.5 Å, and a metal's contacts with metals, Si or Ge aren't listed.", "this_charge's_mean_energy_over_the_stablest_at_mid-gap_eV": {"r²SCAN": 0.0, "HSE06": 0.0}, "mean_barrier_eV": {"r²SCAN": 0.63, "r²SCAN+rVV10": 0.63, "PBEsol": 0.61, "HSE06": 0.61, "DD-PBE0": 0.59}, "methods_spread_percent_of_r²SCAN's": 6, "methods_agree_on_the_cells'_order": true, "rates": {"about": "log₁₀ of the rate a second of such a move, from each method's mean barrier, with an assumed prefactor of 10¹³ a second, no field, and the film and the charge unchanged. An error of 0.2 eV is 1.5 powers of ten at 400 °C.", "100 °C": {"r²SCAN": 4.5, "r²SCAN+rVV10": 4.5, "PBEsol": 4.8, "HSE06": 4.8, "DD-PBE0": 5.0, "r²SCAN's_slowest_and_fastest_cells": [3.2, 5.8]}, "400 °C": {"r²SCAN": 8.3, "r²SCAN+rVV10": 8.3, "PBEsol": 8.4, "HSE06": 8.4, "DD-PBE0": 8.6, "r²SCAN's_slowest_and_fastest_cells": [7.6, 9.0]}}, "by_cell": {"cell 1": {"search": "154 pulls and 10 bands met 46 sites and 23 converged saddles, in 6,052 force calls, of which the last 3,994 gained little or nothing.", "barrier_eV": {"r²SCAN": 0.53, "r²SCAN+rVV10": 0.56, "PBEsol": 0.62, "HSE06": 0.45, "DD-PBE0": 0.4}, "r²SCAN": {"lowest_site": {"film's_bonds_changed": "none", "neighbours_Å": "O 2.24, O 2.29", "guest's_Bader_charge_e": 0.88, "cell's_moment_μB": 5.0, "guest's_Hirshfeld_moment_μB": 4.5, "highest_filled_level": {"over_the_film's_valence_edge_eV": 1.9, "share_on_the_guest": 0.79}, "lowest_empty_level": {"over_the_film's_valence_edge_eV": 4.86, "share_on_the_guest": 0.39}, "film's_strain_energy_eV": 0.46, "atoms_within_3.6_Å_of_the_guest_xyz": "O 1.26 1.85 -0.13; O -1.81 -1.39 -0.07; O -0.24 -0.97 -2.64; Si -3.03 -0.35 -0.57; O -3.06 0.90 0.44; O -0.34 2.37 -2.20; Si 1.10 2.70 -1.57; O -2.60 0.06 -2.09; Si 1.77 2.49 1.34; O -0.09 -3.37 -0.35; O 0.46 2.59 2.26; Si -1.66 -3.06 -0.22"}, "highest_top": {"distance_from_the_lowest_site_Å": 5.7, "film's_bonds_changed_since_then": "none", "neighbours_Å": "O 2.42", "guest's_Bader_charge_e": 0.93, "cell's_moment_μB": 5.0, "guest's_Hirshfeld_moment_μB": 4.58, "highest_filled_level": {"over_the_film's_valence_edge_eV": 2.06, "share_on_the_guest": 0.86}, "lowest_empty_level": {"over_the_film's_valence_edge_eV": 3.54, "share_on_the_guest": 0.56}, "film's_strain_energy_eV": 0.33, "atoms_within_3.6_Å_of_the_guest_xyz": "O 1.56 1.44 1.15; O 1.61 1.33 -1.90; O 1.57 -2.31 -0.52; O 0.22 -2.40 1.72; B 0.94 2.70 1.27; O -0.73 1.14 -2.89; O 3.16 -0.57 0.50; O -2.62 -0.03 2.05; Si 3.12 1.01 0.79; Si 0.69 -3.29 0.44; O 0.75 3.45 0.15"}, "hops": [{"top_eV": 0.36, "neighbours_at_the_top_Å": "O 2.30, O 2.59", "next_site_eV": 0.11, "neighbours_there_Å": "O 2.38, O 2.39", "guest_moves_Å": 3.1, "film's_largest_move_Å": 0.4, "lesser_sites_passed": 1}, {"top_eV": 0.45, "neighbours_at_the_top_Å": "O 2.48", "next_site_eV": 0.01, "neighbours_there_Å": "O 2.29, O 2.31, O 2.69", "guest_moves_Å": 3.0, "film's_largest_move_Å": 0.4, "lesser_sites_passed": 2}, {"top_eV": 0.53, "neighbours_at_the_top_Å": "O 2.42", "next_site_eV": 0.31, "neighbours_there_Å": "O 2.20, O 2.21", "guest_moves_Å": 3.2, "film's_largest_move_Å": 0.3}, {"top_eV": 0.47, "neighbours_at_the_top_Å": "O 2.41, O 2.46, O 2.66, O 2.69", "next_site_eV": 0.08, "neighbours_there_Å": "O 2.33, O 2.42", "guest_moves_Å": 2.9, "film's_largest_move_Å": 0.5}, {"top_eV": 0.37, "neighbours_at_the_top_Å": "O 2.28, O 2.59", "next_site_eV": 0.15, "neighbours_there_Å": "O 2.19, O 2.24", "guest_moves_Å": 2.1, "film's_largest_move_Å": 0.4}, {"top_eV": 0.5, "neighbours_at_the_top_Å": "O 2.25, O 2.37, O 2.72, O 2.73", "next_site_eV": 0.42, "neighbours_there_Å": "O 2.22, O 2.25", "guest_moves_Å": 2.0, "film's_largest_move_Å": 0.3, "lesser_sites_passed": 1}], "film's_bonds_changed_at_the_end": "none", "lasting_change_in_the_film_eV": 0.0}}, "cell 2": {"search": "174 pulls and 6 bands met 53 sites and 16 converged saddles, in 6,361 force calls, of which the last 3,996 gained little or nothing.", "barrier_eV": {"r²SCAN": 0.73, "r²SCAN+rVV10": 0.69, "PBEsol": 0.6, "HSE06": 0.77, "DD-PBE0": 0.78}, "r²SCAN": {"lowest_site": {"film's_bonds_changed": "none", "neighbours_Å": "O 2.20, O 2.20", "guest's_Bader_charge_e": 0.88, "cell's_moment_μB": 5.0, "guest's_Hirshfeld_moment_μB": 4.52, "highest_filled_level": {"over_the_film's_valence_edge_eV": 1.86, "share_on_the_guest": 0.81}, "lowest_empty_level": {"over_the_film's_valence_edge_eV": 4.82, "share_on_the_guest": 0.45}, "film's_strain_energy_eV": 0.47, "atoms_within_3.6_Å_of_the_guest_xyz": "O -0.48 -0.02 2.15; O 0.83 -0.25 -2.02; O 2.57 -1.14 -0.43; B 0.70 0.33 2.87; Si 2.40 -0.87 -2.02; Si -1.57 -1.15 2.70; O 1.71 -0.56 2.82; O -1.55 -0.12 -3.01; Si -0.02 0.02 -3.43; O -2.86 -0.96 1.77"}, "highest_top": {"distance_from_the_lowest_site_Å": 7.8, "film's_bonds_changed_since_then": "none", "neighbours_Å": "O 2.24, O 2.38, O 2.62, O 2.71", "guest's_Bader_charge_e": 0.9, "cell's_moment_μB": 5.0, "guest's_Hirshfeld_moment_μB": 4.36, "highest_filled_level": {"over_the_film's_valence_edge_eV": 2.36, "share_on_the_guest": 0.78}, "lowest_empty_level": {"over_the_film's_valence_edge_eV": 4.79, "share_on_the_guest": 0.34}, "film's_strain_energy_eV": 0.47, "atoms_within_3.6_Å_of_the_guest_xyz": "O -2.10 0.77 0.20; O 1.05 -1.66 -1.35; O 2.21 1.19 0.76; O 1.94 0.68 -1.76; Si -2.86 -0.69 0.42; O -2.43 -1.67 -0.78; Si 2.41 1.84 -0.73; O -2.31 -1.22 1.83; Si 2.21 -0.86 -2.20; B 0.67 -2.98 -1.09; O -1.17 2.87 -1.07; O -0.03 -0.94 3.17; Si -2.52 2.23 -0.46; O 1.45 3.13 -0.89; O 0.91 -3.46 0.16"}, "hops": [{"top_eV": 0.39, "neighbours_at_the_top_Å": "O 2.29, O 2.55, O 2.62", "next_site_eV": 0.11, "neighbours_there_Å": "O 2.29, O 2.30", "guest_moves_Å": 2.3, "film's_largest_move_Å": 0.3, "lesser_sites_passed": 1}, {"top_eV": 0.67, "neighbours_at_the_top_Å": "O 2.60, O 2.65", "next_site_eV": 0.21, "neighbours_there_Å": "O 2.24, O 2.30, O 2.60", "guest_moves_Å": 4.5, "film's_largest_move_Å": 0.3, "lesser_sites_passed": 2}, {"top_eV": 0.49, "neighbours_at_the_top_Å": "O 2.27, O 2.64, O 2.76", "next_site_eV": 0.21, "neighbours_there_Å": "O 2.25, O 2.34", "guest_moves_Å": 2.4, "film's_largest_move_Å": 0.4, "lesser_sites_passed": 1}, {"top_eV": 0.73, "neighbours_at_the_top_Å": "O 2.24, O 2.38, O 2.62, O 2.71", "next_site_eV": 0.47, "neighbours_there_Å": "O 2.27, O 2.28", "guest_moves_Å": 4.4, "film's_largest_move_Å": 0.4, "lesser_sites_passed": 4}, {"top_eV": 0.72, "neighbours_at_the_top_Å": "O 2.26, O 2.31, O 2.65, O 2.74", "next_site_eV": 0.37, "neighbours_there_Å": "O 2.44, O 2.66, O 2.73", "guest_moves_Å": 4.2, "film's_largest_move_Å": 0.5, "lesser_sites_passed": 1}, {"top_eV": 0.67, "neighbours_at_the_top_Å": "O 2.44, O 2.71", "next_site_eV": 0.42, "neighbours_there_Å": "O 2.26, O 2.29", "guest_moves_Å": 2.5, "film's_largest_move_Å": 0.4, "lesser_sites_passed": 1}], "film's_bonds_changed_at_the_end": "none", "lasting_change_in_the_film_eV": 0.0}}}, "run_times": ["further relaxations at one charge, in r²SCAN at the searches' cutoff, in our DFT code, 2 runs (111 atoms): 3,958 to 4,490 s each on 16 vCPUs (Intel Xeon).", "a stretch of the search for hops, in r²SCAN at the searches' cutoff, in our DFT code, 4 runs (111 atoms): 7,360 to 8,151 s each on 16 vCPUs (AMD EPYC, Intel Xeon).", "a stretch of the search for hops, in r²SCAN at the searches' cutoff, in our DFT code, 2 runs (111 atoms): 3 to 132 s each on one H100.", "single points in r²SCAN, with the search for lower states, in our DFT code, 6 runs (110 to 111 atoms): 103 to 1,129 s each on 8 vCPUs (AMD EPYC, Intel Xeon).", "single points in r²SCAN, then r²SCAN+rVV10, then PBEsol, with the search for lower states, in our DFT code, 6 runs (111 atoms): 150 to 382 s each on 8 vCPUs (AMD EPYC, Intel Xeon).", "single points in HSE06, then DD-PBE0, with the search for lower states, in our DFT code, 6 runs (111 atoms): 30 to 36 s each on one H100.", "relaxations of the film with the guest taken out, in r²SCAN at the searches' cutoff, in our DFT code, 2 runs (110 atoms): 292 to 293 s each on 4 vCPUs (Intel Xeon)."]}